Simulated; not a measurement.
{"title": "The residual resistivity of RuAl (CsCl type) with P on sites of Al, 11.8 for each 100 of all its sites, which is 24% of its Al sites", "composition, at.%": {"Ru": 50.0, "Al": 38.2, "P": 11.8}, "the perfect crystal": "RuAl (CsCl type), Pm-3m (221)", "series": ["The residual resistivity of RuAl (CsCl type) with P on sites of Al", "The residual resistivity of RuAl (CsCl type) with defects, about 12 for each 100 of all the crystal's sites", "The residual resistivity of aluminides with P on sites of Al, about 12 for each 100 of all the crystal's sites"], "method": "The Kubo–Greenwood formula, summed by our own script on the levels and velocities of plane-wave PAW DFT in VASP 6.6.1, in r²SCAN, PBEsol and LDA, all on structures that PBEsol relaxed at 400 eV on 2×2×2 k-points. Each method has one self-consistent run on each cell, on 8 other inequivalent k-points, at 400 eV, with a Gaussian smearing of 0.1 eV and the PBE PAW datasets Al, P and Ru. The runs have no spin, and no moments were tried. A periodic cell conducts perfectly by itself, so each one's conductivity, as a mean over directions, was summed with an added scattering rate η of 0.1 to 0.5 eV (a Lorentzian's half width), and fitted to 1/(ρ + aη) + cη. The result is the cells' mean ρ, and the extrapolation is our own. The atoms are at rest, so it leaves out phonons, as well as grain boundaries, surfaces, spin–orbit coupling and localisation beyond the cell.", "structures found by": "Three supercells of different shapes each had 106 Ru and 106 Al sites. In each, 25 random Al atoms were replaced by P. Each cell was shaken and relaxed on the learned potential PET-MAD, and PBEsol then relaxed its atoms and its cell. The disorder is frozen in, and wasn't annealed. We didn't calculate whether the crystal would hold so much, or would hold it in this form, so a real film may instead have other defects, clusters or a second phase.", "our tests": "We compared about 680 of our results with about 3 defects for each 100 sites, in PBEsol, with the dilute limit by another method and program, which they needn't match exactly. In hosts with ample carriers, about 530 defects with no spin gave a median of 0.99 times that limit, with four fifths between 0.78 and 1.22 times, and all between 0.3 and 2.5. Another 70 weak scatterers, whose limit is under 5 µΩ·cm, gave 0.8 to 2.3 times, and 34 that were run with spin 0.2 to 1.9. In semimetals and other hosts with few carriers, 46 gave 0.1 to 3.3 times. That leaves out the cases that we call unresolved and ten whose guests lay in another place, and no larger amount was compared. The functionals share these errors, so their spread is no bound on them.", "lab check": "This method narrowly passed its lab check on crystals. r²SCAN (or PBEsol, for three with moments) was off by a factor of 1.32 on average, where our limit for passing is 1.35, against the measured residual resistivities of 21 crystals with 2 to 26% of vacancies or solutes. It gave 0.6 to 1.3 times the measured value, but 3.5 times for one nitride whose perfect crystal is unstable. It put in the right order all ten pairs that differ only in amount, and whose measured values differ by over 20%. None had interstitials or exchanged atoms, and none was of NiAl, TiN, Ru, Mo, Rh or Ir.", "results": {"r²SCAN": {"the residual resistivity, in µΩ·cm": 19.0, "the same from each cell alone, µΩ·cm": [16.1, 22.7, 18.1], "the same from η of 0.2 to 0.6 eV, µΩ·cm": 20.3, "the same for the perfect crystal, which should give zero, µΩ·cm": 0.2, "states at the Fermi level, per eV and atom": 0.45, "the perfect crystal's states there": 0.78}, "PBEsol": {"the residual resistivity, in µΩ·cm": 20.2, "the same from each cell alone, µΩ·cm": [18.5, 23.9, 18.3], "the same from η of 0.2 to 0.6 eV, µΩ·cm": 22.0, "the same for the perfect crystal, which should give zero, µΩ·cm": 0.2, "states at the Fermi level, per eV and atom": 0.49, "the perfect crystal's states there": 0.81}, "LDA": {"the residual resistivity, in µΩ·cm": 20.2, "the same from each cell alone, µΩ·cm": [18.4, 24.0, 18.2], "the same from η of 0.2 to 0.6 eV, µΩ·cm": 22.0, "the same for the perfect crystal, which should give zero, µΩ·cm": 0.2, "states at the Fermi level, per eV and atom": 0.49, "the perfect crystal's states there": 0.81}}, "the methods' range, as % of their mean": 6, "the resistivity over the number of defects for each 100 of all the sites, µΩ·cm": {"r²SCAN": 1.6, "PBEsol": 1.7, "LDA": 1.7}, "the relaxed cells, in PBEsol": {"density, g/cm³": 8.3, "the perfect crystal's density, g/cm³": 8.06, "swelling over the perfect crystal with as many sites, % by volume (unsure by 0.5 points or more)": -2.2, "the largest principal strain of any cell against the perfect crystal, at equal volumes, % (unsure by up to 2 points)": 0.4, "rms move of the atoms from their sites, Å": 0.12, "shortest and typical distance from an atom of the first element to the nearest of the second, Å": {"P–P": [2.92, 3.14], "P–Al": [2.81, 2.9], "P–Ru": [2.31, 2.38], "Al–Al": [2.79, 2.88], "Al–Ru": [2.45, 2.52], "Ru–Ru": [2.72, 2.85]}}, "the first cell": {"vectors, Å": [[-0.02, -11.802, 5.898], [2.986, -5.906, -11.816], [14.814, 2.961, 2.921]], "atoms, Å": [["Al", 4.51, -10.38, -7.49], ["Al", 4.44, -16.2, -4.41], ["Al", 4.49, -13.3, -4.5], ["Al", 4.44, -10.27, -1.44], ["Al", 4.43, -10.36, 1.45], ["Al", 4.37, -10.25, 4.43], ["Al", 4.48, -7.35, -4.38], ["Al", 4.42, -7.42, -1.54], ["Al", 4.44, -7.39, 1.46], ["Al", 4.43, -7.37, 4.42], ["Al", 4.57, -4.39, -7.35], ["Al", 4.45, -4.38, 1.53], ["Al", 7.36, -10.32, -7.4], ["Al", 4.36, -13.32, 1.46], ["Al", 4.38, -1.45, 1.53], ["Al", 7.4, -16.21, -4.44], ["Al", 7.36, -13.24, -4.45], ["Al", 7.49, -13.27, -1.54], ["Al", 7.5, -10.38, -4.45], ["Al", 7.35, -10.34, -1.5], ["Al", 7.4, -10.29, 1.37], ["Al", 7.48, -7.36, -7.46], ["Al", 7.37, -7.36, -1.44], ["Al", 7.41, -7.39, 1.47], ["Al", 7.39, -7.38, 4.34], ["Al", 7.45, -4.42, -7.45], ["Al", 7.43, -4.38, -1.43], ["Al", 7.39, -4.5, 1.4], ["Al", 7.45, -1.53, -1.49], ["Al", 10.39, -7.32, -7.34], ["Al", 10.39, -4.41, -10.3], ["Al", 10.37, -13.34, -1.49], ["Al", 10.32, -10.25, -4.45], ["Al", 10.35, -10.27, 1.51], ["Al", 10.44, -10.35, 4.43], ["Al", 10.44, -7.38, -4.46], ["Al", 10.37, -7.3, -1.53], ["Al", 10.34, -7.4, 1.44], ["Al", 10.35, -7.39, 4.42], ["Al", 13.4, -13.34, -4.46], ["Al", 10.38, -4.41, -7.41], ["Al", 10.41, -4.51, -4.46], ["Al", 10.33, -4.42, -1.5], ["Al", 10.37, -4.42, 1.46], ["Al", 10.43, -4.42, 4.33], ["Al", 10.36, -1.44, -1.41], ["Al", 10.38, -1.44, 1.48], ["Al", 13.29, -7.4, -7.41], ["Al", 10.31, 1.47, 1.46], ["Al", 13.32, -13.26, -1.51], ["Al", 13.34, -10.34, -1.46], ["Al", 13.31, -10.33, 1.43], ["Al", 13.34, -10.35, 4.31], ["Al", 13.3, -7.35, -4.46], ["Al", 13.36, -7.37, -1.52], ["Al", 13.34, -7.38, 1.42], ["Al", 13.33, -7.37, 4.43], ["Al", 13.31, -7.34, 7.37], ["Al", 13.36, -4.43, -7.4], ["Al", 13.36, -4.4, -4.44], ["Al", 13.28, -4.39, -1.52], ["Al", 13.33, -4.48, 1.46], ["Al", 13.3, -4.47, 4.34], ["Al", 13.34, -1.48, -4.44], ["Al", 13.27, -1.49, -1.58], ["Al", 16.32, -4.35, -7.33], ["Al", 16.3, -13.3, -1.58], ["Al", 16.22, -10.29, 1.51], ["Al", 1.48, -13.25, 1.48], ["Al", 16.25, -7.38, -1.49], ["Al", 1.49, -10.33, -1.5], ["Al", 1.48, -10.36, 1.48], ["Al", 1.46, -10.32, 4.42], ["Al", 16.28, -4.43, -4.54], ["Al", 1.47, -7.37, -1.43], ["Al", 1.45, -7.35, 1.46], ["Al", 4.5, -13.24, -7.39], ["Al", 1.47, -4.43, -1.43], ["Al", 1.54, -4.38, 1.42], ["Al", 1.5, -1.51, -1.5], ["Al", 4.46, -7.38, -10.43], ["P", 4.43, -13.13, -1.64], ["P", 4.49, -10.32, -4.48], ["P", 4.46, -7.41, -7.47], ["P", 4.41, -4.51, -4.54], ["P", 4.49, -4.44, -1.38], ["P", 4.5, -1.31, -1.42], ["P", 7.38, -10.31, 4.4], ["P", 7.48, -7.52, -4.51], ["P", 10.4, -13.29, -4.47], ["P", 7.55, -4.47, -4.52], ["P", 7.4, -4.45, 4.37], ["P", 7.35, -13.15, 1.47], ["P", 7.43, -1.49, 1.49], ["P", 10.42, -10.29, -1.53], ["P", 10.45, -1.48, -4.47], ["P", 13.23, -10.38, -4.5], ["P", 16.3, -10.39, -4.58], ["P", 13.36, -1.59, 1.33], ["P", 13.33, -1.42, 4.35], ["P", 13.31, 1.62, 1.5], ["P", 16.26, -10.33, -1.4], ["P", 16.34, -7.29, -4.33], ["P", 16.32, -4.57, -1.54], ["P", 16.32, -1.46, -4.56], ["P", 1.35, -4.32, -4.3], ["Ru", 17.54, -8.71, -5.9], ["Ru", 14.8, 2.94, 2.91], ["Ru", 2.8, -14.55, -5.86], ["Ru", 2.96, -14.69, -2.83], ["Ru", 3.04, -11.64, -5.9], ["Ru", 2.96, -11.88, -3.06], ["Ru", 3.04, -11.94, -0.11], ["Ru", 3.03, -11.91, 2.99], ["Ru", 3.02, -8.82, -8.86], ["Ru", 2.93, -8.81, -5.96], ["Ru", 3.04, -8.93, -3.11], ["Ru", 2.95, -8.86, -0.03], ["Ru", 2.93, -8.86, 2.92], ["Ru", 2.98, -5.84, -8.77], ["Ru", 3.2, -5.99, -6.0], ["Ru", 2.78, -5.97, -3.18], ["Ru", 3.0, -5.83, -0.11], ["Ru", 2.95, -5.9, 2.9], ["Ru", 2.88, -3.2, -5.86], ["Ru", 3.01, -3.18, -3.03], ["Ru", 3.12, -2.92, -0.17], ["Ru", 3.0, -0.03, -0.02], ["Ru", 5.91, -14.74, -5.89], ["Ru", 5.88, -14.64, -2.82], ["Ru", 5.92, -11.71, -5.88], ["Ru", 5.82, -11.72, -2.99], ["Ru", 5.91, -11.99, -0.06], ["Ru", 6.0, -11.85, 2.93], ["Ru", 5.9, -8.79, -8.86], ["Ru", 5.82, -8.77, -5.95], ["Ru", 6.0, -8.79, -3.09], ["Ru", 5.93, -8.85, -0.03], ["Ru", 5.95, -8.94, 2.97], ["Ru", 5.99, -8.83, 5.9], ["Ru", 5.88, -5.93, -8.77], ["Ru", 6.08, -5.92, -5.73], ["Ru", 5.75, -5.68, -2.96], ["Ru", 5.85, -5.84, -0.07], ["Ru", 5.94, -5.86, 2.99], ["Ru", 6.02, -3.05, -5.61], ["Ru", 5.73, -2.88, -2.75], ["Ru", 5.96, -2.82, 0.09], ["Ru", 6.03, -2.98, 3.0], ["Ru", 5.95, 0.02, -0.12], ["Ru", 8.92, -14.67, -3.05], ["Ru", 9.03, -11.81, -5.92], ["Ru", 9.0, -11.74, -2.89], ["Ru", 8.9, -11.93, 0.09], ["Ru", 8.85, -11.86, 2.91], ["Ru", 8.85, -8.82, -5.92], ["Ru", 8.9, -8.81, -2.97], ["Ru", 8.96, -8.95, -0.12], ["Ru", 8.83, -8.94, 3.0], ["Ru", 8.8, -8.84, 5.87], ["Ru", 8.96, -5.95, -8.97], ["Ru", 8.87, -5.9, -5.9], ["Ru", 8.68, -5.92, -3.08], ["Ru", 8.88, -5.91, -0.03], ["Ru", 8.84, -5.85, 3.0], ["Ru", 8.87, -2.95, -5.84], ["Ru", 8.74, -2.92, -3.12], ["Ru", 8.87, -2.89, 0.04], ["Ru", 8.8, -2.94, 2.92], ["Ru", 8.78, 0.05, -0.04], ["Ru", 11.83, -14.69, -3.02], ["Ru", 11.86, -11.81, -5.85], ["Ru", 11.8, -11.8, -3.04], ["Ru", 11.73, -11.77, -0.07], ["Ru", 11.78, -11.86, 2.86], ["Ru", 11.81, -8.99, -6.0], ["Ru", 11.94, -8.96, -3.03], ["Ru", 11.81, -8.89, -0.12], ["Ru", 11.84, -8.84, 2.92], ["Ru", 11.88, -8.91, 5.92], ["Ru", 11.83, -5.95, -8.94], ["Ru", 11.91, -5.89, -5.95], ["Ru", 11.87, -5.9, -2.98], ["Ru", 11.86, -5.9, -0.03], ["Ru", 11.82, -5.92, 2.92], ["Ru", 11.82, -5.85, 5.95], ["Ru", 11.83, -2.9, -5.88], ["Ru", 11.73, -2.91, -3.01], ["Ru", 11.87, -2.9, 0.03], ["Ru", 11.94, -2.82, 2.95], ["Ru", 12.02, 0.02, 0.15], ["Ru", 11.9, 0.0, 2.99], ["Ru", 14.84, -14.8, -3.0], ["Ru", 14.75, -11.66, -3.04], ["Ru", 14.92, -11.81, -0.06], ["Ru", 14.87, -11.91, 2.9], ["Ru", 14.73, -8.96, -5.8], ["Ru", 15.04, -8.92, -3.06], ["Ru", 14.85, -8.88, -0.1], ["Ru", 14.81, -8.84, 2.92], ["Ru", 14.76, -8.91, 5.93], ["Ru", 14.98, -6.1, -5.93], ["Ru", 14.88, -5.88, -3.01], ["Ru", 14.9, -5.81, -0.11], ["Ru", 14.82, -5.89, 2.92], ["Ru", 14.76, -5.8, 5.94], ["Ru", 14.86, -2.89, -5.86], ["Ru", 15.12, -2.93, -2.88], ["Ru", 14.78, -2.89, -0.03], ["Ru", 14.73, -2.82, 2.96], ["Ru", 14.83, -0.04, -0.04], ["Ru", 14.62, 0.01, 2.82]]}, "run_times": ["relaxations with the learned potential PET-MAD, and not DFT, 4 runs (212 atoms): 27 to 30 s each on 4 vCPUs (AMD EPYC).", "PBEsol relaxation, in VASP, 5 runs (212 atoms): 563 to 3,948 s each on 32 vCPUs (AMD EPYC).", "r²SCAN single point with optical matrix elements, in VASP, 6 runs (212 atoms): 1,900 to 3,170 s each on 32 vCPUs (AMD EPYC).", "PBEsol single point with optical matrix elements, in VASP, 6 runs (212 atoms): 965 to 2,769 s each on 32 vCPUs (AMD EPYC, Intel Xeon).", "LDA single point with optical matrix elements, in VASP, 6 runs (212 atoms): 1,246 to 2,625 s each on 32 vCPUs (AMD EPYC)."]}